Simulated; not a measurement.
{"series": "Capture at the (+1/0) level of interstitial Li, in several hosts", "what_changes": "the host", "about": "These values are gathered from the members' own records, and the series may have further members that aren't given here. A pair of members is compared in the methods that have both. The methods disagree on it if two put it in opposite orders, each by more than any stated margin, and it's otherwise too close to tell if one is within that margin. Signs are counted likewise. A percentage is null where the mean size is within the margin. Agreement between methods doesn't show that they're right.", "quantities": [{"quantity": "the level above the valence band, in eV", "methods_and_checks": ["DFT, in supercells of 120 to 224 sites, with the screened hybrid HSE06, r²SCAN with 1/ε∞ of exact exchange (DD-r²SCAN), the middle-range hybrid HISS and plain r²SCAN. Each has its own band edges and its own curves, along the line between the two charges' minima. A small v is a vacancy. HSE06's levels passed their lab check, missing 55 measured ones, mostly in Si, Ge and GaN, by 0.13 eV on average (10% of the gap), while HISS's and r²SCAN's failed it. HSE06's differences within a host missed by 0.14 eV, nearly their own mean size, its only three in oxides were about 0.4 eV too shallow, and no gate oxide or silicon nitride was checked."], "members": [{"member": "Li_i in monoclinic HfO₂", "note": "0 is never the stable charge.", "HSE06": 5.44, "DD-r²SCAN": 5.95, "HISS": 6.2, "r²SCAN": 4.57}, {"member": "Li_i in α-quartz SiO₂", "note": "0 is never the stable charge. Its own record has further notes.", "HSE06": 7.45, "DD-r²SCAN": 9.26, "HISS": 8.34, "r²SCAN": 6.48}], "agreement": {"margin": 0.03, "all methods": {"on_each_member's_sign": {"agree": 2, "disagree": 0}, "on_each_pair's_order": {"agree": 1, "disagree": 0}}, "DD-r²SCAN against HSE06": {"on_each_member's_sign": {"agree": 2, "disagree": 0}, "on_each_pair's_order": {"agree": 1, "disagree": 0}, "mean_difference": 1.16, "mean_absolute_difference_as_percent_of_the_mean_size": 18.0, "mean_absolute_difference_in_changes_between_members_as_percent_of_their_mean_size": 64.7}, "HISS against HSE06": {"on_each_member's_sign": {"agree": 2, "disagree": 0}, "on_each_pair's_order": {"agree": 1, "disagree": 0}, "mean_difference": 0.825, "mean_absolute_difference_as_percent_of_the_mean_size": 12.8, "mean_absolute_difference_in_changes_between_members_as_percent_of_their_mean_size": 6.5}, "r²SCAN against HSE06": {"on_each_member's_sign": {"agree": 2, "disagree": 0}, "on_each_pair's_order": {"agree": 1, "disagree": 0}, "mean_difference": -0.92, "mean_absolute_difference_as_percent_of_the_mean_size": 14.3, "mean_absolute_difference_in_changes_between_members_as_percent_of_their_mean_size": 5.0}}}, {"quantity": "the mean of the two charges' relaxation energies, in eV", "methods_and_checks": ["DFT, in supercells of 120 to 224 sites, with the screened hybrid HSE06, r²SCAN with 1/ε∞ of exact exchange (DD-r²SCAN), the middle-range hybrid HISS and plain r²SCAN. Each has its own band edges and its own curves, along the line between the two charges' minima. A small v is a vacancy. These missed their lab check: 20 in HSE06, mostly in GaN, were too large by 0.17 eV on average (53% of their mean), as an offset and not a factor, though changes within a host were good to 28%."], "members": [{"member": "Li_i in monoclinic HfO₂", "note": "0 is never the stable charge. HSE06's, DD-r²SCAN's, HISS's and r²SCAN's rest on an extended curve.", "HSE06": 0.88, "DD-r²SCAN": 1.0, "HISS": 1.02}, {"member": "Li_i in α-quartz SiO₂", "note": "0 is never the stable charge. Its own record has further notes. HSE06's, DD-r²SCAN's, HISS's and r²SCAN's rest on an extended curve."}]}, {"quantity": "the classical barrier to capturing an electron, in eV, where the level is in the gap and the curves give one under 2.5", "methods_and_checks": ["DFT, in supercells of 120 to 224 sites, with the screened hybrid HSE06, r²SCAN with 1/ε∞ of exact exchange (DD-r²SCAN), the middle-range hybrid HISS and plain r²SCAN. Each has its own band edges and its own curves, along the line between the two charges' minima. A small v is a vacancy. These missed their lab check: half of 16 in HSE06 were 0.12 to 2.3 eV where the measured activation energy is under 0.09, so a high one doesn't show that the real capture is slow."], "members": [{"member": "Li_i in monoclinic HfO₂", "note": "0 is never the stable charge. HSE06's, DD-r²SCAN's, HISS's and r²SCAN's rest on an extended curve.", "HSE06": 0.08, "DD-r²SCAN": 0.02, "HISS": 0.09}, {"member": "Li_i in α-quartz SiO₂", "note": "0 is never the stable charge. Its own record has further notes. HSE06's, DD-r²SCAN's, HISS's and r²SCAN's rest on an extended curve."}]}]}